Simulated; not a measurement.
{"formula": "TlUSbO6", "space_group": "Imma", "property": "refractive index and optical absorption", "method": {"name": "r²SCAN by independent particles, moved to HSE06's gap, without excitons, local fields, phonons or spin–orbit coupling", "program": "dft", "known_error": "In our tests on 54 crystals with direct gaps over 1.2 eV, it missed the refractive index measured below the gap by 3% on average, while Abbe numbers were about a quarter too high, and absorption near the edge was often only half the measured."}, "notes": ["The onsets share the error of HSE06's gap. In our three tests on gaps that end in an empty f level, HSE06 without spin–orbit coupling lay 0 to 1.1 eV above the measured optical gap.", "Coordinates of k are in the reciprocal axes of the conventional cell.", "The remaining notes are on the crystal's structure and ground state.", "Where empty 5f levels set the gap, that in r²SCAN can be far narrower than a hybrid functional's, and we haven't tested it against measurement.", "With spin–orbit coupling a gap in r²SCAN is usually too narrow, so it needn't be nearer the real one than the gap without."], "caution": "Some of these results are doubtful; see the notes after them.", "structure": {"cell": {"a": 7.35, "b": 7.9, "c": 10.759}, "sites": [["Tl", "4e", 0, 0.25, 0.5582], ["U", "4a", 0, 0, 0], ["Sb", "4c", 0.25, 0.25, 0.25], ["O", "4e", 0, 0.25, 0.3157], ["O", "4e", 0, 0.25, 0.9344], ["O", "16j", 0.1982, 0.0729, 0.1242]], "relaxed_in": "r²SCAN", "starting_structure": "a calculated one from the Alexandria database"}, "values": {"refractive_index_at_long_wavelengths": 2.01, "electronic_permittivity": 4.05, "refractive_index_at_589_nm": 2.07, "refractive_index_at_589_nm_by_polarisation": {"along a": 2.06, "along b": 2.1, "along c": 2.06}, "birefringence_at_long_wavelengths": 0.026, "birefringence_at_589_nm": 0.038, "abbe_number": 22, "onset_of_direct_absorption_at_1_per_μm_eV": 4.01, "onset_above_band_gap_eV": 0.66, "onset_of_direct_absorption_at_10_per_μm_eV": 4.19, "direct_absorption_at_589_nm_per_μm": 0, "efficiency_of_an_ideal_solar_cell_0.5_μm_thick_by_direct_absorption_percent": 0.2}, "ground_state": {"method": "r²SCAN", "program": "dft", "energy_above_hull_meV_per_atom": 12, "magnetic_order": "none"}, "notes_on_the_results": {"notes": ["Every transition is moved up by 1.33 eV, which makes the least direct gap 3.41 eV, as in HSE06. The band gap in HSE06 is 3.34 eV, and without phonons nothing is absorbed between the two.", "The transition across r²SCAN's least direct gap, at the zone-boundary point k = (0, 0, 1), is forbidden or nearly so: its Kane energy 2|p|²/m is under 0.01 eV. No transition at that point up to 3.0 eV higher has a mean Kane energy of 1 eV.", "Direct absorption that is under 1 per μm, but can still matter in a thick piece, begins at the least direct gap of 3.41 eV.", "Some polarisation reaches 1 per μm at 3.98 eV, and at 4.11 eV all of them do, a spread of 0.12 eV. By axis, it is first reached at 4.05 eV along a, 3.98 eV along b and 4.11 eV along c.", "Up to 10 eV, the mean ε₂, smoothed by 0.1 eV, has peaks of 2.9 at 4.9 eV and 5.3 at 8.1 eV.", "With an empty 5f shell, the real absorption can begin far under HSE06's gap. UO₃'s begins about 1 eV under it (Wei et al., Chem. Sci. 16, 6744, 2025), and uranyl salts absorb from 2.5 eV (Skrodzki et al., Sci. Rep. 8, 11629, 2018), though our HSE06 gives UO₂F₂ a gap of 5.0 eV. If p, d or f levels of Tl, uranium and Sb form a band edge, spin–orbit coupling mixes them, which can brighten a weak or forbidden transition, though not one that parity forbids, and can shrink the spread between polarisations. r²SCAN misplaces the f levels of uranium, so the transitions from or to them are unreliable.", "Spin–orbit coupling, which is left out, narrows the least direct gap by 0.19 eV, and may move the onsets by as much."]}, "run_times": {"this_property": ["HSE06 single point with band energies (18 atoms, 3×3×3 k-mesh, bands at 6 k-points): 2.1 min on 16 vCPUs (Intel Xeon).", "r²SCAN single point with independent-particle optics (18 atoms, 72 k-points, 36-point k-mesh for the optics, 165 bands, k·p interpolation between the k-points): 92 s on 4 vCPUs (Intel Xeon).", "r²SCAN single point with independent-particle optics (18 atoms, 72 k-points, 1 k-point for the optics, 52 empty bands): 35 s on 4 vCPUs (Intel Xeon).", "Together these used 43 vCPU-minutes."]}}